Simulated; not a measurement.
{"series": "Core levels after a step on hydroxylated α-Al₂O₃(0001), with 15.3 bridging OH per nm²: MCl₅ binds at O–H and loses Cl as HCl", "what_changes": "the central atom M", "about": "These values are gathered from the members' own records, and the series may have further members that aren't given here. A pair of members is compared in the methods that have both. The methods disagree on it if two put it in opposite orders, each by more than any stated margin, and it's otherwise too close to tell if one is within that margin. Signs are counted likewise. A percentage is null where the mean size is within the margin. Agreement between methods doesn't show that they're right.", "quantities": [{"quantity": "Cl 2p3/2 binding energy from the clean face's vacuum level, in eV", "methods_and_checks": ["Plane-wave PAW DFT in VASP 6.6.1, as the difference of total energies with and without a core hole, corrected on a surface for the hole's periodic images. Each functional takes the same structure, which r²SCAN+rVV10 in our DFT code relaxed, mostly from a learned potential's proposal. Each element's binding energies are tied to one measured line, so the functionals' agreement on their size shows little, and it's their changes between members that test them. The runs have a frozen core, and on our test molecules r²SCAN's 2p shifts of Al, Si, P and S were on average 6 to 7% larger than all-electron PySCF's, by up to 0.6 eV, and some metals' were off by as large a share or more. A small shift whose initial- and final-state parts nearly cancel can be off by a larger one. A member with unlike atoms of an element gives the sort that its note names. Unless the quantity names an element, that atom can be of another element from one member to the next, as the one that binds comes first. Outside metals each face has its own zero, its vacuum level, so a change of binding energy between faces includes that of their potentials, and spectra wouldn't show it as it stands. Members can differ in their site and coverage, and their own records have the known errors."], "members": [{"member": "Mo", "note": "2p3/2 of Cl in Cl4Mo, bonded to Mo; its sort is unchecked against measurements", "r²SCAN": 202.74, "HSE06": 202.77, "PBEsol": 202.77}, {"member": "Ta", "note": "2p3/2 of Cl in Cl4Ta, bonded to Ta; its sort is unchecked against measurements", "r²SCAN": 202.44, "HSE06": 202.46, "PBEsol": 202.49}, {"member": "W", "note": "2p3/2 of Cl in Cl4W, bonded to W; its sort is unchecked against measurements", "r²SCAN": 203.31, "HSE06": 203.34, "PBEsol": 203.36}], "agreement": {"margin": 0.1, "all methods": {"on_each_member's_sign": {"agree": 3, "disagree": 0}, "on_each_pair's_order": {"agree": 3, "disagree": 0}}, "HSE06 against r²SCAN": {"on_each_member's_sign": {"agree": 3, "disagree": 0}, "on_each_pair's_order": {"agree": 3, "disagree": 0}, "mean_difference": 0.0267, "mean_absolute_difference_as_percent_of_the_mean_size": 0.0, "mean_absolute_difference_in_changes_between_members_as_percent_of_their_mean_size": 1.1}, "PBEsol against r²SCAN": {"on_each_member's_sign": {"agree": 3, "disagree": 0}, "on_each_pair's_order": {"agree": 3, "disagree": 0}, "mean_difference": 0.0433, "mean_absolute_difference_as_percent_of_the_mean_size": 0.0, "mean_absolute_difference_in_changes_between_members_as_percent_of_their_mean_size": 2.3}}}, {"quantity": "shift from the substrate's own line, of a surface atom that the species has changed, in eV", "methods_and_checks": ["Plane-wave PAW DFT in VASP 6.6.1, as the difference of total energies with and without a core hole, corrected on a surface for the hole's periodic images. Each functional takes the same structure, which r²SCAN+rVV10 in our DFT code relaxed, mostly from a learned potential's proposal. Each element's binding energies are tied to one measured line, so the functionals' agreement on their size shows little, and it's their changes between members that test them. The runs have a frozen core, and on our test molecules r²SCAN's 2p shifts of Al, Si, P and S were on average 6 to 7% larger than all-electron PySCF's, by up to 0.6 eV, and some metals' were off by as large a share or more. A small shift whose initial- and final-state parts nearly cancel can be off by a larger one. A member with unlike atoms of an element gives the sort that its note names. Unless the quantity names an element, that atom can be of another element from one member to the next, as the one that binds comes first. Outside metals each face has its own zero, its vacuum level, so a change of binding energy between faces includes that of their potentials, and spectra wouldn't show it as it stands. Members can differ in their site and coverage, and their own records have the known errors."], "members": [{"member": "Mo", "note": "1s of surface O bonded to Al, and to Mo of the species; its sort is unchecked against measurements", "r²SCAN": 1.8, "HSE06": 1.86, "PBEsol": 1.74}, {"member": "Ta", "note": "1s of surface O bonded to 2 Al, and to Ta of the species; its sort is unchecked against measurements", "r²SCAN": 0.47, "HSE06": 0.5, "PBEsol": 0.45}, {"member": "W", "note": "1s of surface O bonded to Al, and to W of the species; its sort is unchecked against measurements", "r²SCAN": 2.04, "HSE06": 2.09, "PBEsol": 1.99}], "agreement": {"margin": 0.1, "all methods": {"on_each_member's_sign": {"agree": 3, "disagree": 0}, "on_each_pair's_order": {"agree": 3, "disagree": 0}}, "HSE06 against r²SCAN": {"on_each_member's_sign": {"agree": 3, "disagree": 0}, "on_each_pair's_order": {"agree": 3, "disagree": 0}, "mean_difference": 0.0467, "mean_absolute_difference_as_percent_of_the_mean_size": 3.2, "mean_absolute_difference_in_changes_between_members_as_percent_of_their_mean_size": 1.9}, "PBEsol against r²SCAN": {"on_each_member's_sign": {"agree": 3, "disagree": 0}, "on_each_pair's_order": {"agree": 3, "disagree": 0}, "mean_difference": -0.0433, "mean_absolute_difference_as_percent_of_the_mean_size": 3.0, "mean_absolute_difference_in_changes_between_members_as_percent_of_their_mean_size": 2.5}}}]}